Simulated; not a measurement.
{"formula": "Sr2Cu3", "space_group": "Cmcm", "property": "orbital make-up of the electronic states", "method": {"name": "r²SCAN, with Löwdin's projections of the states", "program": "our DFT code", "known_error": "In our tests on 61 crystals, our DFT code and VASP agreed within 0.05 eV on a centre and 1 point on a share nine times in ten, but another choice of orbitals often changes a share by 10 to 60% of itself, and typically moves a centre by 0.1 eV, or by 0.3 for an early metal's d and 0.7 for a metal's p."}, "notes": ["Our DFT code projects the states on free atoms' orbitals, made orthogonal by Löwdin's method, and our own script averages over energy, so counts and shares are approximate.", "A shell's centre is the mean energy of the middle 80% of its filled states, over all its element's atoms, and its marks are the means around their 10% and 90% points. Its count includes its share of the bonds, so a formally empty shell has one too.", "Energies are from the Fermi level, and states are counted down to −12 eV. A shell may have gaps between its marks, so its centre is a mean and needn't be a level. Weight in a distant band can pull a mark far out, and the centre too.", "Densities of states are of both spins, and are converged to about 5%, except beside narrow peaks and in dips. Those at the Fermi level are averaged over about 0.1 eV, so beside a steep edge they take in its tail.", "The empty d shell of Sr is projected on for the shares, and not for the counts.", "The d shell of Sr is wide enough to take in part of the neighbours' states, so its weight at the Fermi level can be too high."], "caution": "Some of these results are doubtful; see the notes after them.", "values": {"filled_shells": {"Cu 3d": {"electrons_per_atom": 9.9, "centre_eV": -2.91, "lower_mark_eV": -3.6, "upper_mark_eV": -2.2}}, "states_at_the_fermi_level_per_eV_per_atom": 0.47, "mean_states_per_eV_per_atom_in_ranges_from_the_fermi_level": {"−1.5 to 0 eV": 0.38, "−0.3 to 0 eV": 0.43, "0 to 0.3 eV": 0.46, "0 to 1.5 eV": 0.71}, "shares_at_the_fermi_level_percent": {"Sr 4d": 48, "Cu 3d": 8, "the rest": 44}, "states_at_the_fermi_level_per_eV_per_atom_of_its_element": {"Sr 4d": 0.56, "Cu 3d": 0.062}}, "structure": {"cell": {"a": 4.309, "b": 26.888, "c": 4.261}, "sites": [["Sr", "4c", 0, 0.0672, 0.25], ["Sr", "4c", 0, 0.8021, 0.25], ["Cu", "4c", 0, 0.3867, 0.25], ["Cu", "4c", 0, 0.4775, 0.25], ["Cu", "4c", 0, 0.6589, 0.25]], "relaxed_in": "r²SCAN", "starting_structure": "a calculated one from the Alexandria database"}, "ground_state": {"method": "r²SCAN", "program": "our DFT code", "energy_above_hull_meV_per_atom": 41, "magnetic_order": "none"}, "notes_on_the_results": {"notes": ["Within 1.5 eV of the Fermi level the density of states, per eV and atom and averaged over about 0.1 eV, is highest (0.95) at +1.00 eV. Within 1.5 eV of the Fermi level it is lowest (0.31) at −1.30 eV.", "The rest of the states lies in shells that aren't named, such as most elements' outer s, or in no orbital, as between the atoms. At the Fermi level it is so large that the named shells are a poor description. Most metals' empty p shells aren't projected on, so their neighbours' counts and shares take in part of that weight."]}, "run_times": {"this_property": ["Our DFT code, r²SCAN single point with density of states, 2 runs (10 atoms, 8×8×8 k-mesh, 16×16×16 k-mesh for the density of states): 72 to 95 s each on 16 vCPUs (AMD EPYC).", "Of these, the runs added for the analysis of the shells (methods run: r²SCAN) used 25 vCPU-minutes.", "Of these, the runs added for the analysis of the Fermi level (methods run: r²SCAN) used 19 vCPU-minutes.", "A calculation may also rest on runs that weren't added for it."]}}